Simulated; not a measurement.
{"formula": "La2CoSnO6", "space_group": "C2/m", "property": "magnetic ground state among collinear orders", "method": {"name": "r²SCAN+U (U = 2.3 eV on Co)", "program": "dft", "known_error": "On oxides and halides with a U in our tests, it told rightly whether a magnet has a net moment or is an antiferromagnet in 158 of 184, missed measured ordered moments by 0.3 μB on average, and gave an order to 10 of 11 that really have none. Its competing phases and elements may have used any of our builds. Put on one zero, their energies agreed within 0.13 meV per atom in nine of ten, but about one magnetic run in fifty ended in another state."}, "notes": ["The moments are spins alone, and a site's is that within a sphere whose radius is about 0.4 of its atom's shortest bond.", "A label such as O2 counts that element's sites, in the structure's order.", "The values with spin–orbit coupling rest on a further run, with no atom moved and the spins started along c. All the others leave it out.", "In our tests on oxides, the gap in r²SCAN with a U missed measured ones by 0.5 eV on average, and was about as often too wide as too narrow."], "caution": "Some of these results are doubtful; see the notes after them.", "values": {"magnetic_order": "antiferromagnetic", "kind_of_order_is_decided_in_this_method": true, "net_moment_μB_per_formula_unit": 0.0, "site_moments_μB": {"Co": [2.6, -2.6], "O2": [0.03, -0.03]}, "with_spin_orbit": {"sizes_of_spin_moments_μB": {"Co": 2.6}}, "without_it_on_the_same_k_points": {"sizes_of_spin_moments_μB": {"Co": 2.6}}, "list_of_orders": [{"order": "the ground state's order (spins opposed in all of the Co–Co pairs at 5.65 Å, 2/3 at 5.70 Å and half at 5.73 Å)", "energy_meV_per_magnetic_atom": -6.3}, {"order": "spins opposed in all of the Co–Co pairs at 5.65 Å, 1/3 at 5.70 Å and half at 5.73 Å", "energy_meV_per_magnetic_atom": -4.7}, {"order": "spins opposed in none of the Co–Co pairs at 5.65 Å, all at 5.70 Å and none at 5.73 Å", "energy_meV_per_magnetic_atom": -3.6}, {"order": "spins opposed in none of the Co–Co pairs at 5.65 Å, 2/3 at 5.70 Å and all at 5.73 Å", "energy_meV_per_magnetic_atom": -3.5}, {"order": "parallel spins", "energy_meV_per_magnetic_atom": 0}]}, "structure": {"cell": {"a": 9.898, "b": 5.653, "c": 5.701, "beta": 124.74}, "sites": [["La", "4i", 0.2515, 0, 0.7672], ["Co", "2a", 0, 0, 0], ["Sn", "2d", 0, 0.5, 0.5], ["O", "4i", 0.2562, 0, 0.3584], ["O", "8j", 0.0586, 0.2506, 0.8058]], "relaxed_in": "r²SCAN+U (U = 2.3 eV on Co)", "starting_structure": "a calculated one from the Alexandria database"}, "ground_state": {"method": "r²SCAN+U", "program": "dft", "energy_above_hull_meV_per_atom": 13}, "notes_on_the_results": {"notes": ["By their coarse meshes of k-points, the list's energies can be several meV off.", "Spins are opposed in all of the Co–Co pairs at 5.65 Å and in 2/3 at 5.70 Å. The spins form alternating (1 1 −1) layers, 4.0 Å apart.", "This is the lowest state found from seven collinear starts. The list's distances and energies, per Co, are from rougher runs with fewer k-points, on the structure relaxed from parallel spins. With the full k-points, and relaxed only where that promised a gain, this state lies 6.3 meV per Co below parallel spins. Relaxing this order promised next to no gain, so its structure is the one to which the parallel start relaxed. The list leaves out further states, from −2.1 up.", "The electrons with a U may settle in several states, and this is the lowest that a search found in this cell."]}}